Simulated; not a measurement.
{"formula": "Ag2AlSnS4", "space_group": "I-4", "property": "electric field gradients and quadrupole couplings", "method": {"name": "r²SCAN", "program": "dft", "known_error": "In our tests on 74 crystals, none a known magnet or with a U, 83 quadrupole couplings lay typically 10% from the measured ones, but small ones can be far off, and in four salts with nearly degenerate d orbitals Fe's Mössbauer splittings were mostly 1.6 to 3 times too large."}, "notes": ["The gradients are for atoms at rest. Vzz is the tensor's principal value of largest size. A coupling is the size of eQVzz/h, for the isotope's tabulated quadrupole moment Q (Stone, IAEA, INDC(NDS)-0833, 2021). A site's number counts its element's sites in the structure's order.", "Spin–orbit coupling is left out, which can move the gradients at and beside Sn. In our tests it moved some heavy elements' by next to nothing, and Bi's in Bi₂Se₃ by over half.", "The gradients are those of the magnetic state, whose order, uneven filling of the orbitals or slight distortion can give a site a gradient or an asymmetry that the structure's symmetry forbids. Where it makes a site's atoms differ, the largest is given. An NQR line leaves out the hyperfine field of that order, which would split it."], "caution": "Some of these results are doubtful; see the notes after them.", "structure": {"cell": {"a": 5.819, "c": 11.239}, "sites": [["Ag", "2a", 0, 0, 0], ["Ag", "2c", 0, 0.5, 0.25], ["Al", "2b", 0, 0, 0.5], ["Sn", "2d", 0, 0.5, 0.75], ["S", "8g", 0.2233, 0.2317, 0.3867]], "relaxed_in": "r²SCAN", "starting_structure": "a calculated one from the Alexandria database"}, "values": {"sites": {"Ag1": {"Vzz_1e21_V_per_m2": 5.64, "asymmetry": 0.0}, "Ag2": {"Vzz_1e21_V_per_m2": -0.42, "asymmetry": 0.0}, "Al": {"Vzz_1e21_V_per_m2": 0.2, "asymmetry": 0.0, "Vzz_axis": "along c", "isotope": "27Al", "quadrupole_coupling_size_MHz": 0.701, "highest_NQR_line_MHz": 0.21}, "Sn": {"Vzz_1e21_V_per_m2": -2.52, "asymmetry": 0.0}, "S": {"Vzz_1e21_V_per_m2": 5.73, "asymmetry": 0.86, "isotope": "33S", "quadrupole_coupling_size_MHz": 9.62, "highest_NQR_line_MHz": 5.37}}}, "ground_state": {"method": "r²SCAN", "program": "dft", "energy_above_hull_meV_per_atom": 99, "magnetic_order": "ferromagnetic", "kind_of_order_is_decided_in_this_method": false}, "notes_on_the_results": {"notes": ["By Löwdin's projections, Al's p orbital along the axis of Vzz holds 0.54 electrons, and the two across it 0.54 each on average. These counts move charge from anions to cations, so they compare only between sites with like neighbours, and to about 0.03 electron. In our tests an imbalance of under 0.2 electron followed the gradient poorly.", "At Ag1, Ag2, Sn and S, a coarser mesh of k-points may change the gradient by up to a quarter, or by 0.04 × 10²¹ V/m² where it is small.", "Where the asymmetry is near 1, Vzz's sign and axis say little.", "The remaining notes are on the crystal's structure and ground state.", "The magnetic order is undecided, since a rougher run with opposed spins, which are slight within the atomic spheres, ended near or below parallel spins and wasn't followed up. DFT often gives a metal weak moments that the real one lacks, so this one's may not be real."]}, "run_times": {"this_property": ["r²SCAN single point with electric field gradients, 2 runs (8 atoms, spin-polarised): 50 s (972 k-points) and 72 s (2,000 k-points) on 16 vCPUs (AMD EPYC).", "r²SCAN single point (8 atoms, 432 k-points, spin-polarised): 26 s on 16 vCPUs (AMD EPYC).", "Together these used 39 vCPU-minutes."]}}